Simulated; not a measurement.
{"formula": "NdRh3Si2", "space_group": "Imma", "property": "electric field gradients and quadrupole couplings", "method": {"name": "r²SCAN", "program": "our DFT code", "known_error": "In our tests on 74 crystals, 83 quadrupole couplings of various elements lay typically 10% from the measured ones, and within 25% four times in five, though small ones can be far off."}, "notes": ["The gradients are for atoms at rest. Vzz is the tensor's principal value of largest size. A site's number counts its element's sites in the structure's order.", "In our tests on five metals of lanthanides with 4f in the core, each relaxed in both codes, our DFT code's and VASP's gradients at atoms other than the lanthanide and Pt differed by up to a quarter, and small ones and their asymmetries by more.", "The remaining notes are on the crystal's structure and ground state.", "Nd is calculated as trivalent, with its 4f electrons held in the core, so their moment and levels are left out. Its PAW file is pslibrary's, regenerated with an added f projector that was set by agreement with VASP."], "caution": "Some of these results are doubtful; see the notes after them.", "values": {"sites": {"Nd": {"Vzz_1e21_V_per_m2": null}, "Rh1": {"Vzz_1e21_V_per_m2": 2.66, "asymmetry": 0.89, "Vzz_axis": "at 46° to its shortest bond (to Si)"}, "Rh2": {"Vzz_1e21_V_per_m2": -2.99, "asymmetry": 0.69, "Vzz_axis": "along a"}, "Si": {"Vzz_1e21_V_per_m2": -3.32, "asymmetry": 0.75}}}, "structure": {"cell": {"a": 7.145, "b": 9.707, "c": 5.584}, "sites": [["Nd", "4e", 0, 0.25, 0.712], ["Rh", "4c", 0.25, 0.25, 0.25], ["Rh", "8f", 0.2834, 0, 0], ["Si", "8h", 0, 0.0778, 0.1979]], "relaxed_in": "r²SCAN", "starting_structure": "a calculated one from the Materials Project"}, "ground_state": {"method": "r²SCAN", "program": "our DFT code", "energy_above_hull_meV_per_atom": 0, "magnetic_order_without_4f_moments": "none"}, "notes_on_the_results": {"notes": ["In 10²¹ V/m², Vzz comes out as +14.5 (asymmetry 0.26) at Nd. That isn't given as a value, since the 4f electrons are frozen as a round shell, which leaves out their own gradient.", "By Löwdin's projections, Rh1's d orbitals hold 8.41 electrons, and dxy + dx²−y² − (dxz + dyz)/2 − dz² is −0.09, with z along the axis of Vzz; Rh2's d orbitals hold 8.39 electrons, and dxy + dx²−y² − (dxz + dyz)/2 − dz² is +0.02, with z along the axis of Vzz. These counts move charge from anions to cations, so they compare only between sites with like neighbours, and to about 0.03 electron. A positive imbalance makes Vzz more positive, but uneven p orbitals, which aren't counted, often outweigh it.", "At Si, a coarser mesh of k-points may change the gradient by up to a quarter, or by 0.04 × 10²¹ V/m² where it is small.", "Where the asymmetry is near 1, Vzz's sign and axis say little.", "The remaining notes are on the crystal's structure and ground state.", "Learned potentials relaxed some other structures of this formula and put them higher, and DFT didn't calculate them, so one may still be lower."]}, "run_times": {"this_property": ["Our DFT code, r²SCAN single point with electric field gradients, 2 runs (12 atoms): 9 s (576 k-points) and 16 s (1,152 k-points) on 16 vCPUs (AMD EPYC).", "Our DFT code, r²SCAN single point (12 atoms, 576 k-points): 15 s on 16 vCPUs (AMD EPYC).", "Together these used 11 vCPU-minutes."]}}